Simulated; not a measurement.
{"formula": "Cr5Al8", "space_group": "R3m", "property": "surface energy and work function", "of": {"face": "(1 0 -1 1)", "terminations": ["2 Al, with 2 Al at 0.12 Å and Al at 0.25 Å beneath it as cut", "Al, with Al at 1.31 Å and 2 Cr at 1.40 Å beneath it as cut"]}, "method": {"name": "r²SCAN on a slab", "program": "dft", "known_error": "In our r²SCAN tests on four faces of Fe and Ni, work functions were 0.25 to 1.0 eV too low, and Fe's mean surface energy matched measurement; other magnets' are untested."}, "notes": ["The slab was started in the crystal's magnetic order, and no other was tried at the face.", "The surface stress is rough: in our test on one face of a metal, it went from 0.8 to 1.9 N/m with the mesh and the thickness.", "The moments are sizes, for each element's outermost atoms, however deep those lie. Each is within a sphere whose radius is about 0.4 of its atom's shortest bond, so a change in that bond at the face changes the value by that alone.", "The cut breaks 31.8 Al–Al (2.69 to 3.06 Å) and 16.7 Cr–Al (2.64 to 3.31 Å) bonds per nm², for the two new faces together.", "The slab's two sides differ, so its energy and stress are their means, and any pair of numbers is in the order of the terminations.", "The slab is bare and stoichiometric. A learned potential (PET-OMat) chose its cut and starting positions, from which r²SCAN relaxed it, with its middle held. A reconstruction may have been missed, and no other thickness was tried.", "The remaining notes are on the crystal's structure and ground state.", "r²SCAN puts the magnetic metals Cr, Fe and Co too low in energy beside many of their compounds, so one that has been made can seem unstable, most of all where that element is among its competing phases.", "r²SCAN can give a metal moments that are too large, or that the real one lacks, and can choose the wrong order.", "r²SCAN's large moments on Cr made several metals' volumes over 5% too large in our tests."], "structure": {"cell": {"a": 13, "c": 7.945}, "sites": [["Cr", "3a", 0, 0, 0], ["Cr", "9b", 0.074, 0.926, 0.7441], ["Cr", "9b", 0.1172, 0.8828, 0.0646], ["Cr", "9b", 0.2186, 0.7814, 0.5845], ["Al", "3a", 0, 0, 0.4977], ["Al", "9b", 0.1169, 0.8831, 0.4292], ["Al", "9b", 0.2157, 0.7843, 0.244], ["Al", "9b", 0.2527, 0.7473, 0.9033], ["Al", "18c", 0.0074, 0.3786, 0.4702]], "relaxed_in": "r²SCAN", "starting_structure": "a measured one from the Crystallography Open Database", "slab": {"atoms": 52, "thickness_A": 13.0, "surface_cell": {"a": 7.96, "b": 7.96, "gamma": 109.5}}}, "values": {"mean_surface_energy_J_per_m2": 1.36, "work_function_eV": [4.43, 4.49], "mean_tensile_surface_stress_averaged_over_directions_N_per_m": 1.8, "outer_atoms_move_out_from_slab_middle_A": [{"Al": 0.01}, {"Al": -0.08}], "moment_within_spheres_of_topmost_atoms_μB": [{"Cr": 2.88}, {"Cr": 3.46}], "their_moment_within_spheres_in_the_crystal_μB": [{"Cr": 2.71}, {"Cr": 2.86}]}, "ground_state": {"method": "r²SCAN", "program": "dft", "energy_above_hull_meV_per_atom": 165, "magnetic_order": "ferrimagnetic"}, "notes_on_the_results": {"notes": ["Another cut of this face gives 1.45 J/m², as the mean of its two sides."]}, "run_times": {"this_property": ["The learned potential PET-OMat, first guess at the structure, which DFT may not use (26 atoms): 9 s on 4 vCPUs (AMD EPYC).", "The learned potential PET-OMat, screening and relaxations of candidate slabs, 4 runs: from 74 s (at most 96 atoms, 1 face) to 3.0 min (at most 193 atoms, 6 faces) on 16 vCPUs (AMD EPYC), summing to 8.3 min.", "r²SCAN relaxation in a fixed cell, 4 runs (spin-polarised, cell with vacuum): from 27 min (52 atoms, 25 k-points, 7 steps) to 39 min (52 atoms, 25 k-points, 10 steps) on 16 vCPUs (AMD EPYC), summing to 2.4 h.", "r²SCAN relaxation in a fixed cell (52 atoms, 25 k-points, spin-polarised, cell with vacuum, 8 steps): 51 min on 32 vCPUs (AMD EPYC).", "r²SCAN single point, 8 runs (spin-polarised): from 2.9 min (26 atoms, 540 k-points) to 18 min (78 atoms, 36 k-points, cell with vacuum) on 16 vCPUs, summing to 78 min.", "r²SCAN relaxation in a fixed cell, with its SCF unconverged (52 atoms, 25 k-points, spin-polarised, cell with vacuum): 25 min on 16 vCPUs (Intel Xeon).", "Together these used 95 vCPU-hours.", "These runs were for 5 cuts of its faces together."]}}